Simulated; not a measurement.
{"film": "amorphous In–Ga–Zn oxide (In:Ga:Zn = 3:1:2)", "defect": "an oxygen vacancy", "method": "Plane-wave PAW DFT in VASP 6.6.1, with the potentials In_d, Ga_d_GW, Zn, O and H, at 450 eV, in a periodic amorphous cell of about 72 metal atoms, made self-consistent at the one k-point (¼, ¼, ¼). Each run begins with a rough one in PBEsol, which in a charged cell gives a BRMIX warning, as it starts from neutral atoms. Every run is a single point at a structure that r²SCAN relaxed in our DFT code, in a cell that a learned potential had quenched. A defect's structure is a minimum from a search about one site. It needn't be the lowest there, nor its charge the stable one. The cell has one defect for about 100 O, and a uniform background cancels any charge. Its O are matched to the perfect film's by the least movement, which also names any vacant site, and a distance from the defect is from the nearest of that site and its H. r²SCAN and LAK are meta-GGAs, and HSE06 is a screened hybrid. A quadrupole coupling, as NMR sees it, is C_Q = eQV_zz/h, where V_zz is the largest principal value in size of the electric field gradient at the nucleus, with the atoms at rest and no spin. η is that tensor's asymmetry, from 0 to 1, and near 1 the sign of C_Q means little. Q is 2.85783 for ²H, −25.58 for ¹⁷O, 772 for ¹¹⁵In, 107 for ⁷¹Ga and 122 for ⁶⁷Zn, in mb (Pyykkö, Mol. Phys. 116, 1328, 2018), the last good to 8%. The cores are frozen, so their polarisation is left out. The atoms described are any H, any hydroxyl's O, the nearest metal to any H on metal and, where electrons are trapped, the nearby metal or pair of metals whose spheres gain most s electrons in r²SCAN. Beside an H, those must also match the metals that hold the electrons in our DFT code. If that leaves no O or no metal, the most changed one is added, which is that within 4 Å whose 1s level the defect moves most, up or down. In, Ga and Zn count as bonded to O within 2.65, 2.35 and 2.5 Å, and to H within 2.45, 2.2 and 2.25, and H to O within 1.3.", "film's_making": "The film is modelled by 7 cubic, periodic and stoichiometric cells of 168 atoms, with no surface and no hydrogen of their own. A learned potential cooled each from a melt, at 10 K/ps from 1,900 to 700 K, at no pressure. 1 more of this film's cells was dropped for beginning to crystallise. r²SCAN relaxed the cells to zero pressure, though a cube keeps a shear stress of about 1 GPa, and aged them: it put a vacancy (neutral, and +2) or a proton at each O, or a hydride beside each metal atom, relaxed, undid that and relaxed again, and kept any form that was over 0.04 eV lower with no O–O or metal–metal bond. A wider search can still find lower ones. A sputtered or ALD film isn't made so, and its structure may differ.", "known_errors": "Against PySCF's r²SCAN with all electrons in 11 small molecules, the gradients at In, Ga and Zn were on average 10 to 12% too small with the usual potentials, and 2 to 4% with semicore ones, which free the next s and p shells. With either they were about 4% too small at O, and 3% too large at H. In four cells of amorphous InGaZnO₄, semicore potentials raised In's by 10%, Ga's by 9% and Zn's by 4%. No value here is corrected for that. In five defects' cells with the usual potentials, a cutoff of 600 eV or four k-points moved an element's in r²SCAN by under 1% on average. No larger cell was tried, and no second code has repeated a film.", "lab_check": "Against seven measured couplings of Zn, Ga and O in crystalline oxides and hydroxides, r²SCAN's median miss was 20%, which misses our bar of 15%, LAK's 20% and HSE06's 18%. r²SCAN's were 20 to 26% too small at three Ga, 43% at the one Zn, and up to 17% too large at three O. With semicore potentials, which we tried afterwards, its median miss was 18%. We found none at In or H, or in a film.", "series": "Quadrupole couplings: oxygen vacancies in amorphous In–Ga–Zn oxide (In:Ga:Zn = 3:1:2)", "cell": {"name": "cell 5, site 82", "atoms_with_no_defect": "In36 Ga12 Zn24 O96", "side_Å": 13.01, "film's_density_g/cm³": 6.19}, "charge": "0", "metals_about_the_vacant_site_in_the_perfect_film": "In3", "atoms_within_4_Å_of_the_defect_or_described_below,_by_their_numbers_in_this_cell,_xyz_in_Å": "the vacant site: 0.00 0.00 0.00; In 25: 0.43 0.90 0.86; In 13: -1.31 -0.50 -1.24; In 1: 2.07 -1.01 -1.15; O 125: 2.53 0.33 0.46; O 133: 0.50 -0.95 -2.49; O 93: 0.80 -0.30 2.60; O 112: 1.19 2.81 0.05; O 121: -1.08 -2.75 -1.20; O 109: -1.46 1.24 -2.67; O 81: -0.41 2.45 2.26; O 124: 2.29 1.24 -2.22; O 86: -3.38 -0.75 -0.29; In 0: 2.78 -1.06 2.07; O 144: 2.75 -2.37 0.29; O 118: -0.76 -2.96 2.07; Zn 54: -3.54 0.38 1.20; O 127: -2.44 -0.13 2.85; In 30: -0.87 -1.38 3.43; In 23: -0.60 3.71 0.57; Ga 42: -0.87 -3.70 0.35", "nuclei": [{"nucleus": "¹⁷O of atom 133", "is": "the most changed O within 4 Å", "neighbours_(and_how_many_O_each_metal_has)": "Zn at 2.04 Å (4 O), In at 2.07 Å (6 O), In at 2.24 Å (5 O), In at 2.29 Å (5 O)", "from_the_defect_Å": 2.71, "in_the_perfect_film": "Zn at 1.99 Å (4 O), In at 2.14 Å (6 O), In at 2.23 Å (6 O), In at 2.25 Å (5 O)", "moved_from_there_Å": 0.14, "in_the_perfect_film_in_r²SCAN": {"C_Q_MHz": 1.96, "η": 0.19}, "C_Q_MHz": {"r²SCAN": -2.52, "LAK": -2.44, "HSE06": -2.69}, "η": {"r²SCAN": 0.55, "LAK": 0.6, "HSE06": 0.54}}, {"nucleus": "¹¹⁵In of atom 25", "is": "a metal with a share of the trapped electrons", "neighbours": "O at 2.15, 2.21, 2.21 and 2.25 Å; nearest metal In at 3.01 Å", "from_the_defect_Å": 1.31, "in_the_perfect_film": "O at 2.13, 2.13, 2.13, 2.16, 2.17 and 2.27 Å; nearest metal In at 3.03 Å", "moved_from_there_Å": 0.84, "s_electrons_gained_in_r²SCAN": 0.13, "in_the_perfect_film_in_r²SCAN": {"C_Q_MHz": -106, "η": 0.77}, "C_Q_MHz": {"r²SCAN": 110, "LAK": 120, "HSE06": 119}, "η": {"r²SCAN": 0.57, "LAK": 0.74, "HSE06": 0.65}}, {"nucleus": "¹¹⁵In of atom 13", "is": "a metal with a share of the trapped electrons", "neighbours": "O at 2.24, 2.24, 2.26, 2.26 and 2.30 Å; nearest metal In at 3.07 Å", "from_the_defect_Å": 1.87, "in_the_perfect_film": "O at 2.07, 2.19, 2.22, 2.23, 2.25 and 2.25 Å; nearest metal Zn at 3.05 Å", "moved_from_there_Å": 0.23, "s_electrons_gained_in_r²SCAN": 0.07, "in_the_perfect_film_in_r²SCAN": {"C_Q_MHz": -203, "η": 0.19}, "C_Q_MHz": {"r²SCAN": -116, "LAK": -133, "HSE06": -125}, "η": {"r²SCAN": 0.25, "LAK": 0.23, "HSE06": 0.23}}], "other_atoms_within_4_Å": {"columns": "the atom (and its neighbours), its distance from the defect in Å, C_Q in MHz in the perfect film in r²SCAN, the same here in r²SCAN, LAK and HSE06, and η here in r²SCAN", "rows": ["In 1 (6 O) 2.57 -183 -281 -279 -300 0.15", "O 125 (In3Zn) 2.59 1.13 -2.45 -2.34 -2.45 0.72", "O 93 (In3Zn) 2.74 2.27 -1.31 -1.19 -1.49 0.59", "O 112 (In3Zn) 3.05 2.26 -1.53 -1.48 -1.65 0.14", "O 121 (InGaZn) 3.19 -3.48 3.91 3.69 4.07 0.75", "O 109 (InGaZn) 3.29 -3.50 -3.20 -3.00 -3.42 0.91", "O 81 (In2Zn2) 3.36 -1.80 1.91 1.83 1.98 0.55", "O 124 (In2GaZn) 3.43 -3.46 -3.85 -3.73 -3.98 0.74", "O 86 (InZn3) 3.48 1.75 1.48 1.33 1.58 0.51", "In 0 (6 O) 3.63 -229 -217 -215 -228 0.07", "O 144 (In2Ga, was In3Ga) 3.64 3.68 3.63 3.27 3.91 0.31", "O 118 (InGaZn) 3.69 -4.24 -4.49 -4.17 -4.75 0.53", "Zn 54 (4 O) 3.75 -27.6 -27.5 -27.7 -29.1 0.40", "O 127 (In2Zn2) 3.76 2.34 2.34 2.04 2.58 0.41", "In 30 (5 O) 3.79 176 174 170 184 0.68", "In 23 (4 O) 3.80 239 255 251 268 0.63", "Ga 42 (4 O) 3.82 15.2 13.0 13.0 13.5 0.83"]}, "run_times": ["r²SCAN ground state, with core levels and field gradients, in VASP, 2 runs (167 to 168 atoms): 541 to 627 s each on 16 vCPUs (AMD EPYC, Intel Xeon).", "LAK ground state, with core levels and field gradients, in VASP (167 atoms): 1,911 s on 16 vCPUs (AMD EPYC).", "HSE06 ground state, with core levels and field gradients, in VASP (167 atoms): 2,204 s on 16 vCPUs (Intel Xeon)."]}